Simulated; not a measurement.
{"title": "As (adatom) + Ge (top layer) → As (top layer) + Ge (adatom), on Si(001)-2×1, with its top layer of Ge, with its path", "sort": "an adatom's exchange into the top layer", "process": "epitaxy on Si from the vapour, or its doping, pretreatment or contamination", "equation": "As (adatom) + Ge (top layer) → As (top layer) + Ge (adatom)", "surface": "Si(001)-2×1, with its top layer of Ge: rows of dimers, eight to a cell. It is clean. Before the step it holds one adatom, in the lowest place that was found outside the top layer. The displaced atom ends wherever the lowest path that was found leaves it, which needn't be its own lowest place.", "series": [{"series": "an adatom's exchange into the top layer, as the dopant changes (crystal: Si; face: (001)-2×1; cover: none; top layers: with its top layer of Ge)", "what_changes": "the dopant", "here": "As"}, {"series": "an adatom's exchange into the top layer, as the top layers change (dopant: As; crystal: Si; face: (001)-2×1; cover: none)", "what_changes": "the top layers", "here": "with its top layer of Ge"}], "method": {"slab": "The slab has 7 atomic layers, and was built at the bulk's r²SCAN+rVV10 lattice constants. Its lowest two layers are held, as is the underside's ending of H. The top's reconstruction and cover were chosen, and weren't tested against others. For this record DFT relaxed all but the 64 held atoms of the slab's 145 (Ge₁₆Si₉₆AsH₃₂), in a periodic cell of 15.37 by 15.37 Å at 90° (2.36 nm²) that is 22.5 Å high.", "dft": "Plane-wave PAW DFT in our DFT code, with a cutoff of 510 eV (around which the plane waves fade out), the single k-point (0.25, 0.25), Gaussian smearing of 0.02 eV and a dipole correction. Structures were converged on r²SCAN+rVV10's own forces, to 0.03 eV/Å unless a doubt says otherwise, by our optimiser, in which a learned potential only chooses the next point. Each energy is then a single point with a search for lower electronic states, magnetic ones included. The values in HSE06-D3(BJ), rev-vdW-DF2 and RPBE are such single points on r²SCAN+rVV10's structures, and not those methods' own minima or saddles. RPBE has no dispersion term, so can put a state that dispersion binds, as it does a large adsorbed molecule, far too high.", "search": "Paths were searched with the potential PET-MAD (PET-MAD-S 1.6, learned from r²SCAN without spin), with D3(BJ) added. It relaxed 32 chains of images to 8 given ends, and found 30 paths, repeats included. DFT's path ran on past the finished exchange, to an end that was little or no lower, and that tail is left out. 5 of the lowest paths were then tried in DFT. The record gives one that runs downhill from the gas if there is one, and otherwise the lowest, preferring those without side reactions. Each saddle has a negative curvature in DFT, and was followed down on both sides. A lower path, or another reaction altogether, may exist.", "zero_point_terms": "They are harmonic, from the vibrations of 6 atoms at and around the reacting bonds, with all the others held. Each is for r²SCAN+rVV10's own states, and needn't suit a method whose value is between others. ", "warnings": "The optimiser's points go through the program's interface for dynamics, which can warn of a trajectory's energy whenever the search jumps to an unrelated structure. A real change of electronic state at a given structure shows against its single point, and is then listed as a doubt."}, "known_errors": ["This sort of step hasn't been checked against measurements. Where 17 of our saddles' energies from the gas were set against experiments, mostly for small molecules on silicon and metals, r²SCAN+rVV10 was off by 0.38 eV on average (70% of their mean size), and too low in 16. On the same structures the error was 0.30 eV (55%) in rev-vdW-DF2, 0.28 eV (51%) in RPBE.", "In 94 random steps of this kind, a second search with two to four times the tries found a path more than 0.1 eV lower, or one with no barrier, in 6, where barriers averaged 1.0 eV. Six slower ones hadn't ended, and neither search can find a mechanism that wasn't among its routes.", "On our structures, mostly of non-metals, VASP's single points repeated 133 of r²SCAN+rVV10's barriers to 0.008 eV on average (1% of their mean size), and 159 reaction energies to 0.012 eV (1%). A finer k-mesh moved such values by under 0.01 eV on average (under 1%), and by 0.17 eV at most.", "Energies are electronic ones, extrapolated to no smearing, with no zero-point, thermal or entropy terms and no spin–orbit coupling. They hold for this slab and coverage, and the slab's size wasn't varied for this case."], "reacting_bonds": {"site_and_mechanism": "the As adatom takes a top Ge atom's place, and pushes it out onto the surface"}, "outcome": "Three saddles were found on the path.", "values": [{"quantity": "barrier", "definition": "The energy of saddle 1 less that of the surface before the step. It's the path's largest rise from a minimum to a later saddle.", "eV": {"r²SCAN+rVV10": 0.8, "HSE06-D3(BJ)": 0.71, "rev-vdW-DF2": 0.57, "RPBE": 0.64}, "agreement": "The slab's 3 methods with dispersion span 0.23 eV, or 29% of r²SCAN+rVV10's value.", "zero_point_term_to_add_eV": {"r²SCAN+rVV10": -0.02}}, {"quantity": "reverse barrier", "definition": "The energy of saddle 1 less that of the path's end. It's the largest such rise on the way back from the path's end.", "eV": {"r²SCAN+rVV10": 1.02, "HSE06-D3(BJ)": 0.83, "rev-vdW-DF2": 0.89, "RPBE": 0.97}, "agreement": "The slab's 3 methods with dispersion span 0.19 eV, or 19% of r²SCAN+rVV10's value.", "zero_point_term_to_add_eV": {"r²SCAN+rVV10": -0.02}}, {"quantity": "reaction energy", "definition": "The energy of the path's end less that of the surface before the step. It's negative where the step releases energy. The product is the minimum in which this path ends, and may not be the lowest.", "eV": {"r²SCAN+rVV10": -0.22, "HSE06-D3(BJ)": -0.13, "rev-vdW-DF2": -0.32, "RPBE": -0.32}, "agreement": "The slab's 3 methods with dispersion agree on the sign, and span 0.19 eV, or 86% of r²SCAN+rVV10's value. RPBE, without dispersion, has the same sign as r²SCAN+rVV10.", "zero_point_term_to_add_eV": {"r²SCAN+rVV10": 0.0}}, {"quantity": "reaction energy to the lowest product found", "definition": "The same equation's energy, to the lowest product found, which DFT relaxed from a like state that this or another case had reached on the same face. This case's series take this value. In it Ge11 is bonded to Ge12, Ge16 and Si28; As145 is bonded to Si23, Si27 and Ge12.", "eV": {"r²SCAN+rVV10": -0.53, "HSE06-D3(BJ)": -0.52, "rev-vdW-DF2": -0.52, "RPBE": -0.51}, "agreement": "The slab's 3 methods with dispersion agree on the sign, and span 0.01 eV, or 2% of r²SCAN+rVV10's value. RPBE, without dispersion, has the same sign as r²SCAN+rVV10."}], "rate_constants": {"about": "log₁₀ of rates in s⁻¹ over one saddle at one site, by harmonic transition-state theory. Each takes its method's energies, and r²SCAN+rVV10's quantum vibrations of the atoms that the zero-point terms cover, with those under 50 cm⁻¹ raised to that. The spread is that of the methods with dispersion. It isn't the whole error, since tunnelling, other paths, anharmonic motion and the other atoms' entropy are left out. None is given where a barrier is too low for the theory, or from a molecule that the method binds by under 3kT. They haven't been checked against measurements, and aren't rates of growth or etching.", "tables": [{"of": "From the surface before the step over saddle 1.", "rates": [{"celsius": 400, "log10_per_second": {"r²SCAN+rVV10": 6.9, "HSE06-D3(BJ)": 7.6, "rev-vdW-DF2": 8.6, "RPBE": 8.1}, "spread_in_decades": 1.7}, {"celsius": 600, "log10_per_second": {"r²SCAN+rVV10": 8.2, "HSE06-D3(BJ)": 8.8, "rev-vdW-DF2": 9.6, "RPBE": 9.2}, "spread_in_decades": 1.4}, {"celsius": 800, "log10_per_second": {"r²SCAN+rVV10": 9.1, "HSE06-D3(BJ)": 9.5, "rev-vdW-DF2": 10.2, "RPBE": 9.8}, "spread_in_decades": 1.1}, {"celsius": 1000, "log10_per_second": {"r²SCAN+rVV10": 9.7, "HSE06-D3(BJ)": 10.1, "rev-vdW-DF2": 10.6, "RPBE": 10.3}, "spread_in_decades": 0.9}]}, {"of": "Backwards from the path's end over saddle 1. ", "rates": [{"celsius": 400, "log10_per_second": {"r²SCAN+rVV10": 5.3, "HSE06-D3(BJ)": 6.7, "rev-vdW-DF2": 6.3, "RPBE": 5.7}, "spread_in_decades": 1.4}, {"celsius": 600, "log10_per_second": {"r²SCAN+rVV10": 7.0, "HSE06-D3(BJ)": 8.1, "rev-vdW-DF2": 7.8, "RPBE": 7.4}, "spread_in_decades": 1.1}, {"celsius": 800, "log10_per_second": {"r²SCAN+rVV10": 8.1, "HSE06-D3(BJ)": 9.0, "rev-vdW-DF2": 8.8, "RPBE": 8.4}, "spread_in_decades": 0.9}, {"celsius": 1000, "log10_per_second": {"r²SCAN+rVV10": 8.9, "HSE06-D3(BJ)": 9.6, "rev-vdW-DF2": 9.4, "RPBE": 9.1}, "spread_in_decades": 0.7}]}]}, "states": {"about": "All of these are r²SCAN+rVV10's, unless a key names another method. An atom's number is its place in the cell, and a bonded neighbour is any atom within about 1.3 times the sum of the covalent radii, which at a saddle can be a mere contact. Energies count from the surface before the step, with any arriving gas far away. An imaginary wavenumber is from DFT's curvature along a direction that the optimiser's model gave, so its size is a lower limit. Bader's charges are left out where their basins were doubtful, and on a slab with covalent bonds between like atoms, where their signs can mislead. Löwdin's are on another scale, and are too positive by the electrons that their orbitals miss, as their mean shows. Atoms' moments are Hirshfeld's. A slab's gap and edges are those of the whole thin slab at its k-points, surface states and underside included, so they aren't the material's own. Those points omit Γ, so they can overstate even the slab's gap, and serve only to compare states. The dipole is the whole cell's, and is positive where its positive end is on top.", "in_order": [{"state": "the surface before the step", "is": "a minimum", "energy_eV": 0.0, "bonded_neighbours_Å": {"Ge7": "Si19 2.44, Si23 2.54, As145 2.47, Ge8 2.52", "As145": "Si23 2.39, Ge11 2.46, Ge7 2.47"}, "loewdin_charges_e": {"Ge7": 0.11, "As145": 0.01, "mean of all atoms": 0.04}, "moments_muB": {"cell": 1.0, "Ge12": 0.51}, "gap_eV": {"r²SCAN+rVV10": 0.64, "HSE06-D3(BJ)": 0.99}, "band_edges_from_the_vacuum_eV": {"r²SCAN+rVV10": {"highest_filled": -5.1, "lowest_empty": -4.46}, "HSE06-D3(BJ)": {"highest_filled": -5.2, "lowest_empty": -4.21}}, "dipole_e_Å": -0.07}, {"state": "the path's start", "is": "a minimum", "energy_eV": 0.0}, {"state": "saddle 1", "is": "a saddle", "energy_eV": 0.8, "imaginary_wavenumber_per_cm": 82, "bonded_neighbours_Å": {"Ge7": "As145 2.30, Ge8 2.45, Si19 2.47", "As145": "Ge7 2.30, Si23 2.40"}, "loewdin_charges_e": {"Ge7": 0.22, "As145": -0.02, "mean of all atoms": 0.04}, "moments_muB": {"cell": 1.0, "As145": 0.3, "Ge7": 0.15}, "gap_eV": {"r²SCAN+rVV10": 0.35, "HSE06-D3(BJ)": 0.64}, "dipole_e_Å": -0.06, "other_bonds_since_the_reactants": "Ge7–Si23 and Ge11–As145 parted"}, {"state": "intermediate 1", "is": "a minimum", "energy_eV": 0.37, "other_bonds_since_the_reactants": "Ge7–Si20 and Si19–As145 formed, and Ge7–Si19, Ge7–Si23 and Ge11–As145 parted"}, {"state": "saddle 2", "is": "a saddle", "energy_eV": 0.47, "imaginary_wavenumber_per_cm": 97, "bonded_neighbours_Å": {"Ge7": "As145 2.41, Ge8 2.54, Ge3 2.99, Si19 2.94", "As145": "Si23 2.40, Si19 2.42, Ge7 2.41"}, "loewdin_charges_e": {"Ge7": 0.19, "As145": -0.11, "mean of all atoms": 0.04}, "moments_muB": {"cell": 1.0, "Ge8": 0.36, "Ge7": 0.22}, "gap_eV": {"r²SCAN+rVV10": 0.45, "HSE06-D3(BJ)": 0.75}, "dipole_e_Å": -0.03, "other_bonds_since_the_reactants": "Ge3–Ge7 and Si19–As145 formed, and Ge7–Si23 and Ge11–As145 parted"}, {"state": "intermediate 2", "is": "a minimum", "energy_eV": 0.38, "other_bonds_since_the_reactants": "Si19–As145 formed, and Ge7–Si19, Ge7–Si23 and Ge11–As145 parted"}, {"state": "saddle 3", "is": "a saddle", "energy_eV": 0.47, "imaginary_wavenumber_per_cm": 87, "bonded_neighbours_Å": {"Ge7": "Ge8 2.44, As145 2.52", "As145": "Si19 2.38, Si23 2.41, Ge7 2.52"}, "loewdin_charges_e": {"Ge7": 0.17, "As145": -0.07, "mean of all atoms": 0.04}, "moments_muB": {"cell": 1.0, "Ge4": 0.23, "Ge7": 0.16, "Ge8": 0.11, "As145": 0.11}, "gap_eV": {"r²SCAN+rVV10": 0.33, "HSE06-D3(BJ)": 0.54}, "dipole_e_Å": 0.0, "other_bonds_since_the_reactants": "Si19–As145 formed, and Ge7–Si19, Ge7–Si23 and Ge11–As145 parted"}, {"state": "the path's end", "is": "a minimum", "energy_eV": -0.22, "bonded_neighbours_Å": {"Ge7": "Ge4 2.42, Ge3 2.52, Ge8 2.87", "As145": "Si19 2.37, Si23 2.39, Ge8 2.54"}, "loewdin_charges_e": {"Ge7": 0.17, "As145": -0.1, "mean of all atoms": 0.04}, "moments_muB": {"cell": 1.0, "Ge8": 0.27, "Ge3": 0.14}, "gap_eV": {"r²SCAN+rVV10": 0.36, "HSE06-D3(BJ)": 0.61}, "dipole_e_Å": -0.02, "other_bonds_since_the_reactants": "Ge3–Ge7, Ge4–Ge7, Ge8–As145 and Si19–As145 formed, and Ge7–Si19, Ge7–Si23, Ge7–As145 and Ge11–As145 parted"}]}, "structures": {"about": "Positions in Å of the reacting groups and the atoms that hold them, with the vacuum along +z. The slab is periodic in its plane, so two bonded atoms may be printed a cell apart. The minima and saddles are r²SCAN+rVV10's.", "the path's start": "Ge3 8.23 0.04 15.42; Ge4 10.60 0.02 14.60; Ge7 8.69 3.92 14.92; Ge8 11.16 3.84 15.42; Ge11 8.59 7.60 14.97; Si19 7.79 1.90 13.86; Si23 7.69 5.79 13.53; As145 7.30 5.73 15.89", "saddle 1": "Ge3 8.23 -0.01 15.44; Ge4 10.59 0.00 14.60; Ge7 9.02 3.48 15.16; Ge8 11.44 3.81 15.41; Ge11 8.18 7.70 15.42; Si19 7.85 1.78 13.81; Si23 7.67 5.92 13.81; As145 6.84 4.21 15.28", "saddle 2": "Ge3 8.24 0.08 15.39; Ge4 10.61 -0.03 14.59; Ge7 9.33 2.78 16.08; Ge8 11.52 3.83 15.36; Ge11 8.19 7.63 15.39; Si19 7.74 1.91 13.77; Si23 7.76 5.81 13.80; As145 7.39 3.87 15.15", "saddle 3": "Ge3 8.13 0.04 15.38; Ge4 10.57 0.07 14.72; Ge7 9.55 2.66 16.53; Ge8 11.08 3.87 15.08; Ge11 8.16 7.62 15.41; Si19 7.74 1.86 13.76; Si23 7.82 5.77 13.81; As145 7.75 3.78 15.16", "the path's end": "Ge3 8.27 0.20 15.15; Ge4 11.05 -0.04 14.91; Ge7 10.00 1.28 16.64; Ge8 10.61 3.64 15.13; Ge11 8.15 7.65 15.36; Si19 7.74 2.04 13.70; Si23 7.78 5.82 13.76; As145 8.08 3.89 15.14"}, "run_times": ["relaxations with the learned potential PET-MAD and D3(BJ), 5 runs (145 atoms): 117 to 278 s each on 8 vCPUs (AMD EPYC).", "r²SCAN+rVV10 relaxation in our DFT code, with the learned potential PET-MAD choosing the steps, 8 runs (145 atoms): 185 to 832 s each on 16 vCPUs (AMD EPYC).", "r²SCAN+rVV10 single point in our DFT code, with a search for lower electronic states, 15 runs (145 atoms): 122 to 538 s each on 16 vCPUs (AMD EPYC, Intel Xeon).", "search for the step's paths with the learned potential PET-MAD and D3(BJ) (145 atoms): 3,335 s on 16 vCPUs (Intel Xeon).", "r²SCAN+rVV10 search for saddles and their ends in our DFT code, with the learned potential PET-MAD choosing the steps (145 atoms): 10,568 s on 16 vCPUs (AMD EPYC).", "rev-vdW-DF2 single point in our DFT code, with a search for lower electronic states, 2 runs (145 atoms): 128 to 145 s each on 16 vCPUs (AMD EPYC).", "RPBE single point in our DFT code, with a search for lower electronic states, 2 runs (145 atoms): 73 to 108 s each on 16 vCPUs (AMD EPYC, Intel Xeon).", "HSE06-D3(BJ) single point in our DFT code, with a search for lower electronic states (145 atoms): 488 s on 16 vCPUs (AMD EPYC).", "HSE06-D3(BJ) single point in our DFT code, with a search for lower electronic states (145 atoms): 29 s on one H200.", "rev-vdW-DF2 single points on 4 structures in our DFT code, with a search for lower electronic states (145 atoms): 687 s on 16 vCPUs (AMD EPYC).", "RPBE single points on 4 structures in our DFT code, with a search for lower electronic states (145 atoms): 701 s on 16 vCPUs (AMD EPYC).", "HSE06-D3(BJ) single points on 4 structures in our DFT code, with a search for lower electronic states (145 atoms): 89 s on one H200.", "r²SCAN+rVV10 force constants by finite differences in our DFT code, 5 runs (145 atoms): 941 to 1,357 s each on 16 vCPUs (AMD EPYC)."]}